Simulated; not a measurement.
{"formula": "Ba2NbWO6", "space_group": "Fm-3m", "property": "magnetic ordering temperature, exchange couplings and magnons", "method": {"name": "r²SCAN linear response, with a classical Monte Carlo", "program": "The DFT code and UppASD 6.0.2", "known_error": "On insulators it came within a fifth of the measured ordering temperature for 10 of 16 in our first test, but within a quarter for only 3 of 11 in a second, where it gave 0.5 to 5 times the measured one."}, "notes": ["The spins are turned slightly, with all the electrons free to relax, and the energy is mapped on E = −Σ J e·e over pairs of unit vectors, so a positive J favours parallel spins.", "The response is on a k-mesh of 432 points, with 212 empty bands and a smearing of 0.1 eV.", "The response leaves out the U with which the crystal was relaxed.", "The Curie–Weiss temperature is much rougher than an ordering temperature, and can have the wrong sign where couplings compete.", "The values leave out spin–orbit coupling.", "The remaining notes are on the crystal's structure and ground state.", "The gap in r²SCAN+U may be too narrow, but a U on Mo or W can also open a gap in a crystal that is really a metal.", "The magnetic orders were compared without spin–orbit coupling, which is strong on W, and can change which is lowest.", "r²SCAN+U can choose the wrong magnetic order, or give one to a crystal that really has none."], "caution": "Some of these results are doubtful; see the notes after them.", "values": {"neel_temperature_K": null}, "structure": {"cell": {"a": 8.22}, "sites": [["Ba", "8c", 0.25, 0.25, 0.25], ["Nb", "4a", 0, 0, 0], ["W", "4b", 0.5, 0.5, 0.5], ["O", "24e", 0.2435, 0, 0]], "relaxed_in": "r²SCAN+U (U = 3 eV on W)", "starting_structure": "a calculated one from the Alexandria database"}, "ground_state": {"method": "r²SCAN+U", "program": "dft", "energy_above_hull_meV_per_atom": 30, "magnetic_order": "antiferromagnetic"}, "notes_on_the_results": {"notes": ["Since this calculation closes the gap, none of the figures below is given as a value.", "In this calculation it is a metal, although the ground state has a gap, so what follows are a metal's couplings and may be far from the insulator's. Its spins are W 2.23 μB, with what they induce around them.", "The chief couplings in meV, each with the first atom's number of such neighbours and how their spins lie: W–W −80.6 (4 at 5.81 Å, parallel), −12.6 (8 at 5.81 Å, opposed), +50.4 (4 at 8.22 Å, parallel), +5.0 (2 at 8.22 Å, parallel), +17.6 (4 at 11.62 Å, parallel), −0.3 (8 at 11.62 Å, parallel). They are chosen by strength, number and nearness, and the strongest left out is W–W −19.3 (8 at 13.00 Å, parallel), −0.3 (16 at 13.00 Å, opposed).", "All of one atom's couplings add up to: W −6.10 meV. In such a sum each counts as positive where it favours this order. The model fades them out between 7 and 14 Å, and each sum is of the faded ones, though the chief couplings are given whole. Couplings that aren't listed change these sums markedly. Pairs that the crystal's symmetry relates have different couplings in this order, which no Heisenberg model on a rigid lattice would give. The couplings are therefore averaged, and then add up to: W +359 meV. In the model, parallel spins lie 291 meV per spin above this order, with the structure held.", "In the model this order is stable against every small turn, so no spiral, canting or other order lies lower. That is for the averaged couplings. With those that were calculated, a small turn lowers this order's energy markedly, so a canted state or another order may lie lower.", "In a classical Monte Carlo (UppASD) it orders at 996 K, against 1390 K in mean field. The Curie–Weiss temperature is −859 K.", "Magnons, by UppASD's linear spin-wave theory without anisotropy: their band is 483 meV wide, and long waves travel at 240 km/s in the fastest direction and 170 in the slowest. The higher magnons would be broadened by the electrons' spin flips.", "Since the couplings that were calculated leave this order far from stable, neither its ordering temperatures nor its magnons count as values.", "The remaining notes are on the crystal's structure and ground state.", "The lowest calculated mixture of competing phases rests on the fitted energy of W, with which that metal's compounds are usually off by 0.1 eV for each of its atoms, and seldom by over 0.3. Alloys and other metal-rich compounds of W are left out in r²SCAN+U, and one of them might lower the mixture."]}, "run_times": {"this_property": ["r²SCAN single point (20 atoms, 64 k-points, spin-polarised, light settings): 18 s on 4 vCPUs (AMD EPYC).", "r²SCAN single point with exchange couplings (20 atoms, 432 k-points, spin-polarised): 21 min on 16 vCPUs (AMD EPYC).", "UppASD, classical Heisenberg Monte Carlo temperature scan with the model's ground state and spin waves (2 spins and 78 couplings per cell, supercells of some thousands of spins): 27 s on 16 vCPUs (AMD EPYC).", "Together these used 5.6 vCPU-hours."]}}